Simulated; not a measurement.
{"formula": "ScF3", "space_group": "R-3c", "property": "Seebeck coefficient against doping and temperature", "of": {"carriers": "holes"}, "method": {"name": "Boltzmann equation at a constant relaxation time, on HSE06's bands with spin–orbit coupling, as our own script fitted them to its levels and r²SCAN's", "program": "The DFT code and BoltzTraP2 26.3.1", "known_error": "In our only tests with gaps over 1 eV in r²SCAN, on three oxides and TiCoSb, whose gaps reach 2.2 eV, it fell short of all 14 measured coefficients, typically by a third."}, "notes": ["BoltzTraP2 interpolated the bands from 179 k-points that symmetry leaves distinct, and misses further points near the edges by about 1 meV.", "Each mass is that of one parabolic band with as many holes and the same conductivity or Seebeck coefficient.", "The values without an axis are for grains of all orientations side by side.", "While one sign of carrier conducts, the coefficient depends on how the relaxation time changes with energy, and not on its length. The second set of values has scattering in proportion to the density of states, which in doped crystals missed measurements by more, nearly always falling short, and sometimes had the wrong sign.", "Doping only moves the Fermi level in the static crystal's bands, which is crude at 10²¹ per cm³. Phonon drag and polarons are left out, and whether the crystal can be so doped or so heated isn't calculated.", "The remaining notes are on the crystal's structure and ground state.", "The gap of a halide in r²SCAN is typically 25 to 35% too narrow, by our tests."], "caution": "Some of these results are doubtful; see the notes after them.", "structure": {"cell": {"a": 5.622, "c": 13.968}, "sites": [["Sc", "6b", 0, 0, 0], ["F", "18e", 0.4516, 0, 0.25]], "relaxed_in": "r²SCAN", "starting_structure": "a calculated one from the Materials Project"}, "values": {"net_doping_per_cm3": [1e+18, 1e+19, 1e+20, 1e+21], "seebeck_coefficient_microvolt_per_K": {"300 K": [834, 636, 438, 240], "600 K": [885, 687, 488, 289], "900 K": [915, 717, 518, 320]}, "seebeck_coefficient_with_scattering_by_density_of_states_microvolt_per_K": {"300 K": [799, 601, 404, 220], "600 K": [872, 674, 475, 278], "900 K": [902, 704, 506, 308]}, "seebeck_coefficient_by_axis_microvolt_per_K": {"a": {"300 K": [836, 638, 439, 241], "600 K": [886, 687, 489, 290], "900 K": [915, 717, 519, 320]}, "c": {"300 K": [830, 632, 434, 237], "600 K": [884, 686, 487, 289], "900 K": [914, 716, 518, 319]}}, "conductivity_over_relaxation_time_1e18_per_ohm_m_s": {"300 K": [0.0056, 0.056, 0.56, 5.6], "600 K": [0.0053, 0.053, 0.53, 5.2], "900 K": [0.0047, 0.047, 0.47, 4.7]}, "conductivity_over_relaxation_time_by_axis_1e18_per_ohm_m_s": {"a": {"300 K": [0.0056, 0.056, 0.56, 5.6], "600 K": [0.0053, 0.053, 0.53, 5.2], "900 K": [0.0048, 0.048, 0.48, 4.7]}, "c": {"300 K": [0.0057, 0.057, 0.57, 5.6], "600 K": [0.0052, 0.052, 0.52, 5.2], "900 K": [0.0047, 0.047, 0.47, 4.6]}}, "fermi_level_below_the_valence_band_top_eV": {"300 K": [-0.18, -0.12, -0.06, 0.0], "600 K": [-0.42, -0.3, -0.18, -0.05], "900 K": [-0.67, -0.49, -0.31, -0.13]}, "conductivity_mass_in_electron_masses": {"300 K": [5.0, 5.0, 5.0, 5.0], "600 K": [5.4, 5.4, 5.4, 5.4], "900 K": [5.9, 5.9, 6.0, 6.0]}, "seebeck_mass_in_electron_masses": {"300 K": [14, 14, 14, 13], "600 K": [10, 10, 10, 10], "900 K": [8.7, 8.7, 8.7, 8.6]}, "highest_power_factor_over_relaxation_time_1e10_W_per_m_K2_s": {"300 K": 32, "600 K": 44, "900 K": 48}, "doping_at_that_power_factor_per_cm3": {"300 K": 1e+21, "600 K": 1e+21, "900 K": 1e+21}, "seebeck_coefficient_at_that_power_factor_microvolt_per_K": {"300 K": 240, "600 K": 289, "900 K": 320}, "gap_of_these_bands_eV": 8.88}, "ground_state": {"method": "r²SCAN", "program": "dft", "energy_above_hull_meV_per_atom": 0, "magnetic_order": "none"}, "notes_on_the_results": {"notes": ["The holes are so heavy that they may hop rather than move in bands, which the calculation assumes.", "The bands are r²SCAN's, corrected by a fit to HSE06's own levels at 53 k-points. Near the edges the fit misses a point that is left out of it by about 1 meV, on average.", "The bands have a gap of 8.88 eV, against a gap of 7.06 eV in r²SCAN with spin–orbit coupling.", "Within 0.3 eV of their top, the valence bands have maxima at Γ (one valley), at Γ (one valley, 0.02 eV lower) and at Γ (one valley, 0.07 eV lower).", "The highest power factor is sought among the dopings of 10¹⁷ to 10²¹ per cm³ that give the coefficient the carriers' own sign, and leave the Fermi level within 0.5 eV of the gap. At 300, 600 and 900 K it is still rising at one of those limits."]}, "run_times": {"this_property": ["r²SCAN+SOC single point with band energies, 2 runs (8 atoms, 4×4×4 k-mesh): 12 s (bands at 155 k-points) and 14 s (bands at 44 k-points) on 16 vCPUs.", "r²SCAN+SOC single point with band energies (8 atoms, 4×4×4 k-mesh, bands at 10 k-points): 8 s on 4 vCPUs (AMD EPYC).", "Gaussian-process model of a hybrid's correction to the bands, 3 runs: 2 s each on 4 vCPUs (Intel Xeon), summing to 6 s.", "HSE06+SOC single point with band energies, 2 runs (8 atoms, 50 k-points, light settings): 53 s (bands at 19 k-points) and 58 s (bands at 24 k-points) on 16 vCPUs (AMD EPYC).", "BoltzTraP2, band interpolation and Boltzmann transport (8 atoms, 16 bands, 179 irreducible k-points): 8 s on 4 vCPUs (Intel Xeon).", "BoltzTraP2, band interpolation and search for valleys (8 atoms, 16 bands, 179 irreducible k-points): 2 s on 4 vCPUs (Intel Xeon).", "Together these used 38 vCPU-minutes."]}}